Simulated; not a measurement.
{"formula": "KCuF3", "space_group": "I4/mcm", "property": "the optical frequencies, with the atoms that move in each", "method": {"name": "lattice dynamics at Γ, starting from the crystal as relaxed in HSE06", "program": "our DFT code", "as_run": ["Our DFT code calculated the vibrations at Γ by perturbation theory in HSE06, for the relaxed crystal, in its magnetic order. The force constants come from a coarser k-mesh than usual, on which soft polar vibrations come out too soft."], "in_general": "The harmonic frequencies at the zone centre of the primitive cell are calculated in the ground state's own method and magnetic order, for a metal or an insulator. They leave out the longitudinal shift, anharmonicity and the rest of the zone, so they can't show that a crystal is stable. Against 15 or more crystals' measurements, r²SCAN's and HSE06's highest frequency was typically 2 or 3% off, more if soft. Our DFT code gives the force constants, or VASP the forces on displaced atoms, from which our own scripts take them. The scripts impose the crystal's symmetry and the acoustic sum rule, and find the modes."}, "notes": ["Our DFT code calculated the vibrations at Γ by perturbation theory in HSE06, for the relaxed crystal, in its magnetic order. The force constants come from a coarser k-mesh than usual, on which soft polar vibrations come out too soft."], "caution": "Some of these results are doubtful; see the notes after them.", "structure": {"cell": {"a": 5.943, "c": 7.841}, "sites": [["K", "4a", 0, 0, 0.25], ["Cu", "4d", 0, 0.5, 0], ["F", "4b", 0, 0.5, 0.25], ["F", "8h", 0.2237, 0.7237, 0]], "relaxed_in": "HSE06", "starting_structure": "a measured one from the Crystallography Open Database"}, "values": {"lowest_optical_vibration_at_Γ_in_cm⁻¹": null, "highest_vibration_at_Γ_without_the_longitudinal_shift_in_cm⁻¹": null}, "notes_on_the_results": {"notes": ["This tool's values are printed only as calculated, and are too unsure to count as results. It has a soft vibration that may be polar, which may need a finer k-mesh than is used for a cell of this size.", "Optical vibrations at Γ in cm⁻¹, each with the element that has the largest share of its kinetic energy: 21 (×2, 98% F), 55 (100% F), 110 (×2, 72% K), 113 (×2, 98% K), 114 (76% K), 127 (99% K), 140 (×2, 57% F), 177 (91% F), 180 (×2, 54% F), 206 (99% F), 232 (67% F), 237 (×2, 67% F), 251 (×2, 99% F), 275 (100% F), 289 (91% Cu), 376 (100% F), 467 (86% F), 488 (×2, 67% F), 542 (100% F). In a polar crystal these are the transverse frequencies.", "Each element's frequency in cm⁻¹, if one of its atoms moved in every primitive cell, all in step, with the other atoms held, as a root mean square over sites and directions: K 109, Cu 248 and F 279. The root mean square of all the frequencies at Γ, with the three acoustic ones as zero, is 248 cm⁻¹."]}, "run_times": {"this_calculation": ["Our DFT code, HSE06 DFPT Γ-point phonons with their ground state (20 atoms, 3×3×3 k-mesh, spin-polarised): 23 min on 32 vCPUs (Intel Xeon)."]}}